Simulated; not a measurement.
{"material": "amorphous Hf₀.₅Si₀.₅O₁.₂₂N₀.₅₂ on Si", "family": "amorphous insulators on silicon, germanium and other cubic channels", "design": {"channel": "Si", "host": "Si", "guest": "Hf", "share": 0.5, "nitrogen": 0.3}, "what": "band alignment of amorphous Hf₀.₅Si₀.₅O₁.₂₂N₀.₅₂ and Si(001), as the mean of 10 stacks", "method": "A stack is periodic, with two abrupt interfaces on Si(001), and has no native oxide, interlayer, hydrogen or fixed charge. The insulator has just enough extra anions to take the electrons of the faces' cut bonds. The insulator was melted and quenched between the faces by the learned potential PET-MAD, with every mass set to 25 u, under restraints that keep the channel whole, its back bonds free of anions, the anions apart and the film unpolarised. Then r²SCAN relaxed it for up to about eight steps at one k-point, with the channel's inner planes held, and lined up the two sides by the potentials at their atoms. The insulator's edges are medians over 6 cells of the glass alone, which PET-MAD quenched and r²SCAN relaxed. They are from PBE0 with 1/ε∞ of exact exchange, in one snapshot of PET-MAD's zero-point and 300 K vibrations. The channel's edges are HSE06's at r²SCAN's lattice, with the valence edge raised as spin–orbit coupling raises r²SCAN's. The code is our DFT code, but for the channel's lattice and spin–orbit shift and the glass's ε∞, which are VASP's. The optical permittivity is from r²SCAN in VASP.", "check_against_measurements": {"summary": "This method failed its check, against internal photoemission from one group on 12 channels and photoemission from seven groups on silicon. Between channels, a change in the insulator's conduction edge over the channel's valence edge was 0.68 eV off (root mean square), where 0.5 was allowed and predicting no change gives 0.70. A change of insulator was 0.69 eV off for electrons, against 0.64, and 0.87 for holes, against 0.92. Without silica, both were about twice as far off as predicting no change. Against internal photoemission, the conduction edges of insulators other than silica lay 0.5 eV too low on silicon, on average, and 0.5 eV too high on germanium. Barriers for holes were 0.7 eV too high on average, and Al₂O₃'s and HfO₂'s on silicon 0.9 to 2.3 eV too high. Nine of the alloy channels weren't compared, SiGe among them. The channel's gap, which the barrier for electrons subtracts, is unchecked, as are the density, the permittivity and the bonds.", "properties": {}}, "caveats": ["The potential feels no long-range field, and it sets where the ions near the interface end up, and so the interface's dipole. Melting eight pairs again in r²SCAN moved their mean barriers by up to 0.7 eV, and the standard errors leave that out.", "A stack has a gap if r²SCAN gives it over 0.3 eV at its one k-point. The others are averaged in, and the mean is unsound if they are the majority.", "By our own rule, a cell is partly crystallised if its cations' strongest Bragg peak is over half a perfect crystal's. Glassy ones have 0.15 to 0.4 of it, and some lie between.", "The hybrid's gaps of these glasses can miss those of real films by about 2 eV either way. Silica's is 9.9 eV against a measured 8.9 (Afanas'ev and Stesmans, 2000)."], "against_photoemission": "This very pair wasn't compared. In the check's Si₀.₅₇Hf₀.₄₃O₁.₂₆N₀.₄₉ on Si, the insulator's conduction edge over the channel's valence edge is 0.38 eV above one group's measured value, and the barrier for holes is 0.60 eV above one group's measured value. Nitrogen moves the valence edge, and this design may miss by another amount.", "percent_of_stacks_with_a_gap": 80.0, "channel_gap_ev": 1.117, "values": {"electron_barrier_ev": 1.507, "hole_barrier_ev": 2.865, "insulator_gap_ev": 5.489, "density_g_cm3": 6.018, "optical_permittivity": 3.731}, "standard_errors_of_sampling": {"electron_barrier_ev": 0.245, "hole_barrier_ev": 0.224, "insulator_gap_ev": 0.168, "density_g_cm3": 0.097, "optical_permittivity": 0.058}, "standard_deviation_between_stacks_ev": 0.676, "with_the_glass_edges_from": {"r2scan": {"electron_barrier_ev": 0.909, "hole_barrier_ev": 1.821}, "hse06": {"electron_barrier_ev": 1.19, "hole_barrier_ev": 2.413}, "dielectric_dependent_pbe0_at_rest": {"electron_barrier_ev": 1.617, "hole_barrier_ev": 2.913}}, "partly_crystallised_but_counted_with_the_rest": {"stacks": "0 of 10", "cells_of_the_glass": "0 of 6"}, "definitions": "The barrier for holes is the channel's valence edge less the insulator's, and that for electrons is the insulator's conduction edge less the channel's. By our own rule, the glass's valence edge passes over one filled level for every 20 anions, which in oxides usually puts it 0.2 to 0.7 eV under the highest, and with nitrogen can put it further. Its conduction edge passes over up to as many empty levels that are spread over fewer than ten atoms.", "run_times": ["r²SCAN and HSE06 on the channel's crystal in our DFT code (8 atoms): 26 s on 16 vCPUs (Intel Xeon).", "melt, quench and vibrations of the glass with PET-MAD, 6 runs (115 atoms): 854 to 1,051 s each on 4 vCPUs (Intel Xeon).", "r²SCAN relaxation of the glass in our DFT code, 6 runs (115 atoms): 236 to 653 s each on 16 vCPUs (AMD EPYC, Intel Xeon).", "levels of the glass in our DFT code, once with HSE06 and twice with dielectric-dependent PBE0, 6 runs (115 atoms): 371 to 862 s each on 16 vCPUs (AMD EPYC, Intel Xeon).", "melt and quench of the insulator on the channel with PET-MAD, 10 runs (228 atoms): 1,115 to 1,429 s each on 16 vCPUs (AMD EPYC).", "r²SCAN relaxation of the stack in our DFT code, 10 runs (228 atoms): 126 to 546 s each on 16 vCPUs (AMD EPYC, Intel Xeon)."]}